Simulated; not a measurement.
{"formula": "Y3RuO6", "space_group": "R-3", "property": "magnetic ordering temperature, exchange couplings and magnons", "method": {"name": "r²SCAN fit to collinear orders' energies, with a classical Monte Carlo", "program": "The DFT code and UppASD 6.0.2", "known_error": "On insulators in our tests, it came within a quarter of the measured ordering temperature for 8 of 17, and was mostly too high."}, "notes": ["These values belong to the calculated collinear order, which may well not be the real one, and another order would have others.", "The couplings are from the energies of collinear orders, with the relaxed crystal held. 6 runs were made, in cells of up to 40 atoms. The k-meshes have 40 to 50 points.", "The Curie–Weiss temperature is much rougher than an ordering temperature, and can have the wrong sign where couplings compete.", "With the same couplings, quantum spins S would have mean-field and Curie–Weiss temperatures (S + 1)/S times as large as these classical ones.", "An element's sites are numbered as they come in the structure.", "The remaining notes are on the crystal's structure and ground state.", "r²SCAN can choose the wrong magnetic order, or give one to a crystal that really has none."], "caution": "Some of these results are doubtful; see the notes after them.", "values": {"curie_temperature_K": null}, "structure": {"cell": {"a": 9.752, "c": 9.482}, "sites": [["Y", "18f", 0.0478, 0.2676, 0.1671], ["Ru", "3a", 0, 0, 0], ["Ru", "3b", 0, 0, 0.5], ["O", "18f", 0.032, 0.209, 0.9034], ["O", "18f", 0.0433, 0.2003, 0.3961]], "relaxed_in": "r²SCAN", "starting_structure": "a calculated one from the Alexandria database"}, "ground_state": {"method": "r²SCAN", "program": "dft", "energy_above_hull_meV_per_atom": 61, "magnetic_order": "ferromagnetic", "kind_of_order_is_decided_in_this_method": false}, "notes_on_the_results": {"notes": ["The fit is too poor for any of the figures below to be given as a value. Such a misfit comes from couplings of more than two spins, from orbitals that are filled differently in different orders, or from longer couplings than could be fitted.", "They are fitted to E = −Σ J e·e over pairs of unit vectors, so a positive J favours parallel spins. There are 2 couplings, out to 8.5 Å, which take in those of longer bonds. The fit misses the energies by 0.02 meV per spin, where those energies span 0.30 meV per spin. The spins are Ru2 2.0 μB, by the orders' net moments.", "The chief couplings in meV, each with the first atom's number of such neighbours: Ru2–Ru2 −0.04 (6 at 6.46 Å), −0.04 (6 at 8.47 Å).", "All of one atom's couplings add up to: Ru2 −0.46 meV.", "Cooled in UppASD, the model ends in a spiral with a period of about 11 Å, 0.36 meV per spin below this order. In that state the Ru2–Ru2 pairs at 6.46 Å that are parallel in this order have a mean cosine of −0.22, and the Ru2–Ru2 pairs at 8.47 Å that are parallel in this order have a mean cosine of −0.90.", "In a classical Monte Carlo (UppASD) the cooled state orders at 0.69 K, against 0.97 K in mean field. That state isn't the collinear order that was calculated. The order's stiffness depends on distant couplings, which stand in for all longer ones, so the Monte Carlo's figure is rough. The Curie–Weiss temperature is −1.8 K.", "The remaining notes are on the crystal's structure and ground state.", "The magnetic order is undecided, since the lowest states are too close to rank with confidence.", "The gap depends on the order: in r²SCAN and on the same k-points, another state, with opposed spins and no net moment, has a gap that is 0.08 eV wider.", "Without a U, the gap in r²SCAN of a compound with moments on an open d shell can be several times too narrow.", "The ground state leaves out spin–orbit coupling, which is strong on Ru, and can change or remove the moments, and with them the order and any gap."]}, "run_times": {"this_property": ["r²SCAN single point, 6 runs (40 atoms, spin-polarised): from 13 s (50 k-points) to 31 s (40 k-points) on 16 vCPUs, summing to 2.5 min.", "UppASD, classical Heisenberg Monte Carlo temperature scan with the model's ground state (1 spin and 6 couplings per cell, supercells of some thousands of spins): 23 s on 16 vCPUs (AMD EPYC).", "Together these used 45 vCPU-minutes."]}}